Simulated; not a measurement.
{"formula": "ZnTiO3", "space_group": "R3c", "property": "core-level binding energy in X-ray photoemission", "of": {"line": "Zn 2p3/2"}, "method": {"name": "HSE06 without the valence electrons' spin–orbit coupling, with a core electron taken out of one atom in a supercell of 80 atoms, and the valence electrons relaxed (ΔSCF)", "program": "dft", "known_error": "In our tests without moments, this calculation in HSE06 put 15 measured lines of elements past Ti too low by 0.4 to 2.8 eV, so only differences between one element's crystals should be set against measurements."}, "notes": ["The hole leaves the supercell charged. The DFT code adds 0.40 eV for its periodic images, with the electrons' permittivity of 5.1 to 5.7 that it gives in r²SCAN.", "Counted from the valence band's top, an energy tells as much of that top as of the atom's charge, and a spectrum that is counted from the Fermi level would lie higher.", "The energies are the calculation's own, with no measured line to set their scale. In the supercell, the DFT code's search for a lower state of the electrons was off. Satellites, vibrations and surfaces are left out.", "The remaining notes are on the crystal's structure and ground state.", "A real form can lie above another if it is made at high pressure or temperature. DFT can also misrank two forms, as r²SCAN puts rutile above anatase, and hcp Co above bcc.", "In a wide-gap oxide of Ti, V, Nb, Ta, Mo or W, the gap in r²SCAN is typically 0 to 15% below the measured edge of absorption, by our tests."], "structure": {"cell": {"a": 5.083, "c": 13.752}, "sites": [["Zn", "6a", 0, 0, 0], ["Ti", "6a", 0, 0, 0.2204], ["O", "18b", 0.0429, 0.3434, 0.2829]], "relaxed_in": "r²SCAN", "starting_structure": "a calculated one from the Materials Project"}, "values": {"binding_energy_from_the_valence_band_top_eV": 1016.06, "counted_from": "the valence band's top"}, "ground_state": {"method": "r²SCAN", "program": "dft", "energy_above_hull_meV_per_atom": 35, "magnetic_order": "none"}, "notes_on_the_results": {"notes": ["The same calculation in plain r²SCAN gives 1022.14 eV. Part of that difference is the core's own, and alike in all of the element's crystals.", "The remaining notes are on the crystal's structure and ground state.", "Another structure of this formula, one from the Materials Project in space group R-3, lies 26 meV per atom below the crystal."]}, "run_times": {"this_property": ["HSE06 single point (10 atoms, 72 k-points): 12 s on 16 vCPUs (AMD EPYC).", "r²SCAN DFPT permittivity and Born charges with their ground state (10 atoms, 108 k-points, further k-points of its own for the field's response): 10 s on 4 vCPUs (AMD EPYC).", "pydefect, image-charge correction: 2 s on 4 vCPUs (Intel Xeon).", "HSE06 ΔSCF core-level binding energy from a ground state and a spin-polarised core-hole run (80 atoms, 9 k-points): 31 min on 16 vCPUs (AMD EPYC).", "r²SCAN single point (10 atoms, 72 k-points): 8 s on 4 vCPUs (AMD EPYC).", "r²SCAN ΔSCF core-level binding energy from a ground state and a spin-polarised core-hole run (80 atoms, 9 k-points): 75 s on 16 vCPUs (AMD EPYC).", "Together these used 8.8 vCPU-hours."]}}